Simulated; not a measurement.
{"formula": "Ta3MoMn2", "space_group": "P4/mmm", "property": "relaxed structure and formation energy", "method": {"name": "r²SCAN", "program": "our DFT code", "known_error": "On magnetic metals in our tests, it missed measured formation enthalpies by 0.08 eV per atom and volumes by 2% on average. Its competing phases and elements may have used any of our builds. Put on one zero, their energies agreed within 0.13 meV per atom in nine of ten, but about one magnetic run in fifty ended in another state."}, "notes": ["A learned potential took the relaxation's first steps, and DFT finished it. No distortion of lower symmetry was looked for, except any that an order of spins or orbitals brings, so the crystal may be unstable against one.", "The values with spin–orbit coupling rest on a further run, with no atom moved and the spins started along c. All the others leave it out. In our tests on six compounds, our DFT code and VASP differed by 0.01 eV per atom on average in the coupling's effect on the formation energy.", "The hull is built from a list of measured and predicted phases of these elements, in the same method. Most of those were relaxed by a learned potential and then loosely by DFT, which in a few left the potential's cell as it was.", "In our tests the cohesive energies of 22 transition metals missed by 0.4 eV per atom on average, and a compound carries its elements' errors in proportion.", "The states at the Fermi level are averaged over about 0.1 eV.", "A label such as Ta1 counts that element's sites, in the structure's order.", "The formation energy is relative to bcc Ta, bcc Mo and antiferromagnetic δ-Mn (lower in r²SCAN than its usual form).", "Our list of phases has no other structure of this formula, so none was compared."], "caution": "Some of these results are doubtful; see the notes after them.", "values": {"formation_energy_eV_per_atom": -0.1, "energy_above_hull_meV_per_atom": 53, "cohesive_energy_eV_per_atom": 6.09, "band_gap_eV": 0.0, "states_at_fermi_level_per_eV_per_atom": 0.58, "unenhanced_sommerfeld_coefficient_mJ_per_K2_per_mol_of_atoms": 1.37, "density_g_per_cm3": 13.79, "volume_Å3_per_atom": 15.03, "magnetic_order": "ferromagnetic", "kind_of_order_is_decided_in_this_method": false, "net_moment_μB_per_formula_unit": 0.3, "formation_energy_with_spin_orbit_eV_per_atom": -0.111, "band_gap_with_spin_orbit_eV": 0.0, "states_at_fermi_level_with_spin_orbit_per_eV_per_atom": 0.64, "dimensions_of_bonding": 3, "is_polar": false, "nearest_neighbours_Å": {"Ta–Mn": 2.66, "Ta–Mo": 2.74}, "neighbours": {"Ta1": "8 Mn at 2.66 Å and 6 Ta (2 at 3.03 and 4 at 3.10 Å)", "Ta2": "4 Mn at 2.68 Å, 4 Mo at 2.74 Å and 6 Ta (1 at 3.03, 4 at 3.10 and 1 at 3.30 Å)", "Mo": "8 Ta at 2.74 Å, 4 Mo at 3.10 Å and 2 Mn at 3.18 Å", "Mn": "8 Ta (4 at 2.66 and 4 at 2.68 Å), 5 Mn (1 at 3.00 and 4 at 3.10 Å) and 1 Mo at 3.18 Å"}, "lowest_mixture_of_other_formulas": [{"formula": "TaMn", "space_group": "Pm-3m", "share_of_atoms": 0.667, "formation_energy_eV_per_atom": -0.131, "structure_is_by_analogy": true}, {"formula": "TaMo", "space_group": "Pm-3m", "share_of_atoms": 0.333, "formation_energy_eV_per_atom": -0.199, "structure_is_from": "OQMD"}], "energy_above_that_mixture_meV_per_atom": 53}, "structure": {"cell": {"a": 3.104, "c": 9.359}, "sites": [["Ta", "1a", 0, 0, 0], ["Ta", "2g", 0, 0, 0.3239], ["Mo", "1d", 0.5, 0.5, 0.5], ["Mn", "2h", 0.5, 0.5, 0.1605]], "relaxed_in": "r²SCAN", "before_relaxation": {"source": "a calculated one from the Alexandria database", "space_group": "P4/mmm", "cell": {"a": 3.122, "c": 9.403}, "sites": [["Ta", "1a", 0, 0, 0], ["Ta", "2g", 0, 0, 0.3243], ["Mo", "1d", 0.5, 0.5, 0.5], ["Mn", "2h", 0.5, 0.5, 0.1604]]}}, "notes_on_the_results": {"notes": ["The magnetic order is undecided, since the lowest states are too close to rank with confidence. DFT often gives a metal weak moments that the real one lacks, so this one's may not be real."]}, "run_times": {"relaxation_and_ground_state": ["The learned potential PET-OMat, first guess at the structure, which DFT may not use (6 atoms): 10 s on 4 vCPUs (Intel Xeon).", "Our DFT code, r²SCAN single point, 21 runs: from 6 s (6 atoms, 384 k-points, light settings) to 77 s (12 atoms, 192 k-points, spin-polarised, light settings) on 4 vCPUs (Intel Xeon), summing to 12 min.", "Our DFT code, r²SCAN single point (12 atoms, 484 k-points, spin-polarised): 7 s on 16 vCPUs (AMD EPYC).", "Our DFT code, r²SCAN relaxation (6 atoms, 432 k-points, 5 steps): 13 s on 4 vCPUs (Intel Xeon).", "Our DFT code, r²SCAN relaxation, 4 runs (spin-polarised): from 13 s (12 atoms, 484 k-points, 3 steps) to 24 s (12 atoms, 196 k-points, 8 steps) on 16 vCPUs, summing to 66 s.", "Our DFT code, r²SCAN single point, 4 runs (spin-polarised, light settings): from 25 s (6 atoms, 324 k-points) to 65 s (12 atoms, 192 k-points) on 4 vCPUs (Intel Xeon), summing to 3.1 min.", "Our DFT code, r²SCAN single point with band energies (6 atoms, 968 k-points, bands at 234 k-points, spin-polarised): 10 s on 16 vCPUs (Intel Xeon).", "Our DFT code, r²SCAN single point with density of states (6 atoms, 200 k-points, 1,600-point k-mesh for the density of states, spin-polarised): 37 s on 4 vCPUs (Intel Xeon).", "Our DFT code, r²SCAN+SOC single point with density of states (6 atoms, 200 k-points, 1,600-point k-mesh for the density of states): 11 s on 16 vCPUs (AMD EPYC).", "Together these used 90 vCPU-minutes."]}}